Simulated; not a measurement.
{"formula": "Sr2GeO4", "space_group": "Pna2_1", "property": "point defect", "of": {"defect": "N on O's site", "site": ["O", "4a", 0.2478, 0.5074, 0.3624]}, "method": {"name": "HSE06 supercell at one k-point, with the atoms held where r²SCAN left them after a search in PBEsol, and corrected for its size", "program": "VASP 6.6.1, with our DFT code for the band gap and the permittivities, and pydefect 0.10.1 for the correction", "known_error": "Only two deep acceptors' levels were checked, which were 0.06 and 0.13 eV deeper than measured."}, "notes": ["Each charge's spin was chosen in PBEsol, at a k-point that splits degenerate levels, so a higher one may be the true one. Only the nearest neighbours are listed, so longer bonds may be left out.", "The remaining notes are on the crystal's structure and ground state.", "The gap in r²SCAN is typically 20 to 30% too narrow, by our tests."], "caution": "Some of these results are doubtful; see the notes after them.", "structure": {"cell": {"a": 14.306, "b": 5.877, "c": 9.936}, "sites": [["Sr", "4a", 0.0442, 0.2237, 0], ["Sr", "4a", 0.1209, 0.203, 0.3672], ["Sr", "4a", 0.1286, 0.728, 0.7721], ["Sr", "4a", 0.2035, 0.7088, 0.142], ["Ge", "4a", 0.0207, 0.2723, 0.6536], ["Ge", "4a", 0.2355, 0.7188, 0.486], ["O", "4a", 0.005, 0.0458, 0.7651], ["O", "4a", 0.0301, 0.4782, 0.2221], ["O", "4a", 0.0433, 0.7865, 0.0051], ["O", "4a", 0.1232, 0.82, 0.5186], ["O", "4a", 0.1364, 0.3313, 0.6134], ["O", "4a", 0.2025, 0.1444, 0.135], ["O", "4a", 0.2038, 0.4652, 0.9305], ["O", "4a", 0.2478, 0.5074, 0.3624]], "relaxed_in": "r²SCAN", "starting_structure": "a calculated one from the Materials Project"}, "values": {"host_band_gap_eV": 5.47, "stable_charges": null, "transition_levels": [{"charges": "+3/+2", "above_valence_band_eV": 0.69, "below_conduction_band_eV": 4.78}, {"charges": "+2/0", "above_valence_band_eV": null, "below_conduction_band_eV": null}, {"charges": "0/-1", "above_valence_band_eV": 2.58, "below_conduction_band_eV": 2.89}]}, "ground_state": {"method": "r²SCAN", "program": "our DFT code", "energy_above_hull_meV_per_atom": 0, "magnetic_order": "none"}, "notes_on_the_results": {"notes": ["Charges from +3 to −1 were calculated, in a supercell of 112 atoms whose images lie 11.5 Å apart. There, at one mean-value k-point, away from Γ, VASP relaxed 18 defect structures with PBEsol, and then, with r²SCAN, the best at each charge that the defect held. A relaxation stops, often at its first step in the second functional, once it is predicted to gain under 4 meV more in the first or 8 meV in the second, and that gain is counted. One that runs out of steps may have up to 50 meV left. The size correction (after Kumagai and Oba) uses a static permittivity of 12.1 to 13.5 by axis. Of three sites it is on the one that is lowest at a charge of −1, by 0.06 and 0.08 eV in PBEsol. Its other charges were started only there, and on another site its levels may differ. Of the eight sites that O has, only three were calculated.", "VASP then ran HSE06 on five of the defect's structures and on the perfect cell, with the atoms held. Those are the states that were stable in r²SCAN or might become so, and the hybrid hasn't tested any other charge. The valence-band top is the perfect cell's highest level, moved by r²SCAN's step from its k-point to the true top, and the gap of 5.5 eV is HSE06's by our DFT code.", "The study in r²SCAN has these doubts. The closed shell at a charge of +1 came out unstable beside a stable open one, from whose structure it wasn't started. So a lower form or spin of it may have been missed, and its energy and levels aren't settled. The hybrid ran only on its structures, so a level beside a charge of +1 isn't settled here either.", "As the Fermi level rises through the gap, the defect's charge seems to go from +3 to +2, then 0, then −1. (+3/+2) lies 0.69 eV above the valence-band top and 4.78 eV below the conduction-band bottom. (+2/0) isn't settled, and came out 1.81 eV above the valence-band top and 3.66 eV below the conduction-band bottom. It takes more than one electron at once (negative U), and there the charge +1 lies 0.27 eV higher. (0/−1) lies 2.58 eV above the valence-band top and 2.89 eV below the conduction-band bottom.", "Counting from the valence-band top, the study from r²SCAN's energies, in the same gap, has (+3/+2) at 0.76 eV; (+2/0) at 1.67 eV; (0/−1) at 2.61 eV. Not all of that study's levels are settled.", "At a charge of −1, it has 1 Ge at 1.77 Å and 3 Sr at 2.46 to 2.58 Å, where O had 1 Ge at 1.76 Å and 3 Sr at 2.55 to 2.57 Å. At a charge of 0, with one unpaired electron and 83% of the atoms' spin on one N, it has 1 Ge at 1.82 Å and 3 Sr at 2.60 to 2.65 Å, where O had 1 Ge at 1.76 Å and 3 Sr at 2.55 to 2.57 Å. At a charge of +2, with one unpaired electron and 94% of the atoms' spin on one N and one O, it has 1 O at 1.35 Å, 1 Ge at 1.91 Å and 1 Sr at 2.63 Å, where O had 1 Ge at 1.76 Å and 3 Sr at 2.55 to 2.57 Å (of which 2 Sr are now 2.98 to 3.48 Å away), and lies 0.8 Å off the site, and one O atom has moved 0.9 Å towards the defect's site. At a charge of +3, with two unpaired electrons and 84% of the atoms' spin on one O and one N, it has 1 O at 1.25 Å and 1 Sr at 2.73 Å, where O had 1 Ge at 1.76 Å and 3 Sr at 2.55 to 2.57 Å (of which 2 Sr are now 2.98 to 3.27 Å away and 1 Ge is now 1.97 Å away), and lies 0.6 Å off the site, and one O atom has moved 1.3 Å towards the defect's site.", "In the study in r²SCAN, the last hole at a charge of +3 is bound hardly more deeply, if at all, than one that traps itself in the perfect crystal, which gains 1.09 eV with its self-interaction avoided. So it may belong or pass to the host, and that charge may not be stable. HSE06 often makes so wide a gap too narrow, by a few tenths of an eV or, in the widest, by over 2 eV, so levels may lie further from one edge or both than is given, and one just inside the true gap may be missed."]}, "run_times": {"this_property": ["Our DFT code, r²SCAN single point (56 atoms, 12 k-points): 36 s on 4 vCPUs (AMD EPYC).", "Our DFT code, HSE06 single point (56 atoms, 8 k-points): 2.8 min on 32 vCPUs (AMD EPYC).", "Our DFT code, r²SCAN single point with band energies (56 atoms, 30 k-points, bands at 4 k-points): 22 s on 16 vCPUs (AMD EPYC).", "Our DFT code, r²SCAN DFPT Γ-point phonons, permittivity and Born charges with their ground state (56 atoms, 12 k-points, further k-points of its own for the field's response): 6.8 min on 16 vCPUs (AMD EPYC).", "pydefect, finite-size charge corrections, 23 runs: 1 to 3 s each on 4 vCPUs, summing to 48 s.", "Its runs, timed or not, include those on the perfect crystal, and the semilocal search for the defect's structures."]}}